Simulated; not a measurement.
{"formula": "MgPt3O6", "space_group": "Cmmm", "property": "point defect", "of": {"defect": "Mg vacancy"}, "method": {"name": "r²SCAN supercell at one k-point, searched from several starting structures in PBEsol, corrected for its size, and set against HSE06's band edges", "program": "VASP 6.6.1, with our DFT code for the band edges and the permittivity, and pydefect 0.10.1 for the correction", "known_error": "This sort of defect wasn't checked systematically, but donors' levels deeper than 0.1 eV were 0.4 eV from measured ones on average, and anion vacancies' 0.6 eV; formation energies were 0.5 eV off for Schottky and Frenkel pairs, nearly all in halides, and a like calculation of neutral oxygen vacancies was 0.8 eV off."}, "notes": ["Charges from +2 to −2 were calculated, in a supercell of 80 atoms whose images lie 9.5 Å apart. There, at one k-point, VASP relaxed 16 defect structures with PBEsol, and then, with r²SCAN, the best at each charge that the defect held. A relaxation stops, often at its first step in the second functional, once it is predicted to gain under 4 meV more in the first or 8 meV in the second, and that gain is counted. One that runs out of steps may have up to 50 meV left. The size correction (after Kumagai and Oba) uses a static permittivity of 12.2 to 18.6 by axis.", "This method can miss carriers that trap themselves on low-spin Co in its oxides, so it may miss one on Pt here, and a shallow level may in truth be deep.", "Two or more of the vacancy's holes can bond the anions around it in many ways, and the search began from few of those. In our tests on cations' vacancies a wider one lowered some states by over 1 eV, and changed the stable charges of 25 of 38, mostly by adding a positive one low in the gap. So at the charges that hold that many holes the energy may be too high, and a stable charge or a level may be missing or wrong."], "caution": "Some of these results are doubtful; see the notes after them.", "structure": {"cell": {"a": 7.094, "b": 9.909, "c": 3.187}, "sites": [["Mg", "2a", 0, 0, 0], ["Pt", "2b", 0.5, 0, 0], ["Pt", "4f", 0.25, 0.25, 0.5], ["O", "4j", 0, 0.1482, 0.5], ["O", "8p", 0.2129, 0.3727, 0]], "relaxed_in": "r²SCAN", "starting_structure": "a calculated one from the Materials Project"}, "values": {"host_band_gap_eV": 1.33, "stable_charges": [0, -1, -2], "further_charges_may_be_stable": true, "transition_levels": [{"charges": "0/-1", "above_valence_band_eV": 0.06, "below_conduction_band_eV": 1.28, "kind": "shallow acceptor"}, {"charges": "-1/-2", "above_valence_band_eV": 0.23, "below_conduction_band_eV": 1.1, "kind": "shallow acceptor"}], "formation_energy_with_fermi_level_at_valence_band_top_eV": {"0": 2.5, "-1": 2.56, "-2": 2.79}, "formation_energy_with_fermi_level_in_mid_gap_eV": 1.46, "growth_for_these_energies": {"chemical_potentials_from_elements_at_0_K_eV": {"Mg": -4.88}, "in_equilibrium_with": ["elemental Pt", "solid Mg₆PtO₈ from our own calculations"]}}, "ground_state": {"method": "r²SCAN", "program": "our DFT code", "energy_above_hull_meV_per_atom": 0, "magnetic_order": "none"}, "notes_on_the_results": {"notes": ["Aligned by the mean electrostatic potential, HSE06's valence-band top lies 0.43 eV below r²SCAN's, and its conduction-band bottom 0.41 eV above r²SCAN's, whose gap is 0.49 eV with the supercell's settings. These values leave out spin–orbit coupling, which narrows the ground state's gap by 0.04 eV. Unless it is said below, a deep level stays put while those edges move, so its depth changes by that edge's shift.", "The level (0/−1) is shallow: no deeper state of its hole was found by a search that began in PBEsol, and a hydrogen-like model with a calculated band mass of 0.82 free-electron masses binds it by roughly 0.057 eV. The level (−1/−2) is shallow: no deeper state of its hole was found by a search that began in PBEsol, and a hydrogen-like model with a calculated band mass of 0.82 free-electron masses binds it by roughly 0.23 eV.", "At a charge of −2, its 8 nearest O (at first 2.17 to 2.40 Å away) move about 0.1 Å outwards.", "By these energies the crystal can't form from O₂ at 1000 K and 1 bar (−1.10 eV for O), so the growth that needs the least of that gas is taken, whether or not it is the best.", "With the Fermi level at the valence-band top, the formation energy is 3.73 eV at a charge of +1. By these runs that charge is never stable, and in a larger cell the defect may not keep it.", "The remaining notes are on the crystal's structure and ground state.", "In our tests on compounds of Rh, Ir, Pd, Pt or Au with oxygen or a halogen, so narrow a gap in r²SCAN was typically 45 to 65% narrower than HSE06's, which may itself be too wide."]}, "run_times": {"this_property": ["Our DFT code, r²SCAN single point (10 atoms, 105 k-points): 5 s on 4 vCPUs (Intel Xeon).", "Our DFT code, HSE06 single point with band energies (10 atoms, 150 k-points, bands at 5 k-points): 49 s on 16 vCPUs (Intel Xeon).", "Our DFT code, r²SCAN single point with band energies (10 atoms, 150 k-points, bands at 4 k-points): 10 s on 4 vCPUs (Intel Xeon).", "Our DFT code, r²SCAN DFPT Γ-point phonons, permittivity and Born charges with their ground state (10 atoms, 336 k-points, 1,344-point k-mesh for the field's response in a reduced basis): 13 min on 16 vCPUs (Intel Xeon).", "pydefect, finite-size charge corrections, 16 runs: 2 to 3 s each on 4 vCPUs (AMD EPYC), summing to 35 s.", "Its runs, timed or not, include those on the perfect crystal, and any on an element, but not those behind its hull of competing phases."]}}